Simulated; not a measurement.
{"formula": "Sr2GeCl6", "space_group": "P2_1/c", "property": "refractive index and optical absorption", "method": {"name": "r²SCAN+rVV10 by independent particles, moved to HSE06's gap, without excitons, local fields, phonons or spin–orbit coupling", "program": "dft", "known_error": "In our tests on 54 crystals with direct gaps over 1.2 eV, it missed the refractive index measured below the gap by 3% on average, while Abbe numbers were about a quarter too high, and absorption near the edge was often only half the measured."}, "notes": ["The onsets rest on HSE06's gap, which is too narrow in such halides, and leave out excitons, which lower a real edge and so take back part of that error. In our tests on five, that gap lay from 1.5 eV under the measured edge of absorption to 0.3 above it.", "Coordinates of k are in the reciprocal axes of the conventional cell.", "The remaining notes are on the crystal's structure and ground state.", "The gap of a halide in r²SCAN+rVV10 is typically 25 to 35% too narrow, by our tests."], "values": {"refractive_index_at_long_wavelengths": 1.91, "electronic_permittivity": 3.66, "refractive_index_at_589_nm": 1.96, "refractive_index_at_589_nm_by_polarisation": {"along a": 1.95, "perpendicular to the ab plane": 1.96, "along b": 1.98}, "birefringence_at_long_wavelengths": 0.029, "birefringence_at_589_nm": 0.032, "abbe_number": 25, "onset_of_direct_absorption_at_1_per_μm_eV": 4.67, "onset_above_band_gap_eV": 0.1, "onset_of_direct_absorption_at_10_per_μm_eV": 4.76, "direct_absorption_at_589_nm_per_μm": 0, "efficiency_of_an_ideal_solar_cell_0.5_μm_thick_by_direct_absorption_percent": 0.0}, "structure": {"cell": {"a": 6.505, "b": 7.664, "c": 11.283, "beta": 123.8}, "sites": [["Sr", "4e", 0.286, 0.1116, 0.7462], ["Ge", "2a", 0, 0, 0], ["Cl", "4e", 0.1363, 0.0374, 0.2641], ["Cl", "4e", 0.2178, 0.6892, 0.0594], ["Cl", "4e", 0.4005, 0.1715, 0.0623]], "relaxed_in": "r²SCAN+rVV10", "starting_structure": "a calculated one from the Alexandria database"}, "ground_state": {"method": "r²SCAN+rVV10", "program": "dft", "energy_above_hull_meV_per_atom": 46, "magnetic_order": "none"}, "notes_on_the_results": {"notes": ["Every transition is moved up by 0.67 eV, which makes the least direct gap 4.67 eV, as in HSE06. The band gap in HSE06 is 4.57 eV, and without phonons nothing is absorbed between the two.", "The transition across r²SCAN+rVV10's least direct gap, at a point near k = (0.21, 0, 0.1), is weak: its Kane energy 2|p|²/m is 0.41 eV, as a mean over polarisations. The first transition at that point whose mean Kane energy is 1 eV or more lies 0.23 eV higher. But absorption is strong just above that gap, so the transition across the least direct gap doesn't describe the edge.", "Some polarisation reaches 1 per μm at 4.67 eV, and at 4.81 eV all of them do, a spread of 0.14 eV. The first polarisation lies at 9° from a and the last nearly perpendicular to the ab plane, 77° apart.", "Up to 12 eV, the mean ε₂, smoothed by 0.1 eV, has peaks of 4.4 at 5.6 eV, 6.6 at 7.3 eV and 4.7 at 9.0 eV."]}, "run_times": {"this_property": ["HSE06 single point with band energies (18 atoms, 12 k-points, bands at 7 k-points): 27 s on 16 vCPUs (Intel Xeon).", "r²SCAN+rVV10 single point with independent-particle optics (18 atoms, 36 k-points, 181 bands, k·p interpolation between the k-points): 3.9 min on 4 vCPUs (Intel Xeon).", "r²SCAN+rVV10 single point with independent-particle optics (18 atoms, 36 k-points, 1 k-point for the optics, 62 empty bands): 59 s on 4 vCPUs (Intel Xeon).", "Together these used 27 vCPU-minutes."]}}